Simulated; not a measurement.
{"formula": "PaZrN3", "space_group": "C2/m", "property": "orbital make-up of the electronic states", "method": {"name": "r²SCAN, with Löwdin's projections of the states", "program": "our DFT code", "known_error": "In our tests on 61 crystals, our DFT code and VASP agreed within 0.05 eV on a centre and 1 point on a share nine times in ten, but another choice of orbitals often changes a share by 10 to 60% of itself, and typically moves a centre by 0.1 eV, or by 0.3 for an early metal's d and 0.7 for a metal's p."}, "notes": ["Our DFT code projects the states on free atoms' orbitals, made orthogonal by Löwdin's method, and our own script averages over energy, so counts and shares are approximate.", "A shell's centre is the mean energy of the middle 80% of its filled states, over all its element's atoms, and its marks are the means around their 10% and 90% points. Its count includes its share of the bonds, so a formally empty shell has one too.", "What a shell has below the lowest energy that is counted, as in the 2s bands of N, O and F, is left out, so its count can be short.", "Energies are from the valence-band top, and states are counted down to −12 eV. A shell may have gaps between its marks, so its centre is a mean and needn't be a level. Weight in a distant band can pull a mark far out, and the centre too.", "In reality the 5f states of Pa are much changed by spin–orbit coupling and by correlation, which are left out, so their figures are only a rough guide.", "The shares of the highest filled and the lowest empty state are means over any states that are degenerate with them. Those within 0.3 eV can differ, since a flatter band nearby can outweigh that state.", "The rest of the states lies in shells that aren't named, such as most elements' outer s, or in no orbital, as between the atoms. Most metals' empty p shells aren't projected on, so their neighbours' counts and shares take in part of that weight.", "The d shell of Pa is wide enough to take in part of the neighbours' states, so its weight in the filled states can be too high.", "The remaining notes are on the crystal's structure and ground state.", "Few compounds of Pa have been made, so a missing competing phase is likelier than usual.", "The gap in r²SCAN is typically 20 to 30% too narrow, by our tests."], "structure": {"cell": {"a": 13.002, "b": 3.622, "c": 6.313, "beta": 117.77}, "sites": [["Pa", "4i", 0.1329, 0, 0.2846], ["Zr", "4i", 0.3818, 0, 0.207], ["N", "4i", 0.0641, 0, 0.8866], ["N", "4i", 0.2649, 0, 0.7887], ["N", "4i", 0.4145, 0, 0.5745]], "relaxed_in": "r²SCAN", "starting_structure": "a calculated one from the Alexandria database"}, "values": {"filled_shells": {"Pa 6d": {"electrons_per_atom": 1.8, "centre_eV": -3.44, "lower_mark_eV": -5.0, "upper_mark_eV": -1.4}, "Pa 5f": {"electrons_per_atom": 1.6, "centre_eV": -1.8, "lower_mark_eV": -3.8, "upper_mark_eV": -0.6}, "Zr 4d": {"electrons_per_atom": 2.0, "centre_eV": -3.03, "lower_mark_eV": -4.9, "upper_mark_eV": -1.2}, "N 2p": {"electrons_per_atom": 3.9, "centre_eV": -2.45, "lower_mark_eV": -4.3, "upper_mark_eV": -0.7}}, "shares_within_0.3_eV_of_the_valence_band_top_percent": {"N 2p": 76, "Pa 5f": 13, "Zr 4d": 4, "Pa 6d": 2, "the rest": 6}, "shares_within_0.3_eV_of_the_conduction_band_bottom_percent": {"Pa 5f": 57, "Zr 4d": 31, "N 2p": 6, "Pa 6d": 5, "the rest": 3}, "shares_of_the_highest_filled_state_percent": {"N 2p": 76, "Pa 5f": 14, "Zr 4d": 3, "Pa 6d": 1, "the rest": 6}, "shares_of_the_lowest_empty_state_percent": {"Pa 5f": 65, "Zr 4d": 26, "N 2p": 2, "the rest": 6}}, "ground_state": {"method": "r²SCAN", "program": "our DFT code", "energy_above_hull_meV_per_atom": 34, "magnetic_order": "none"}, "run_times": {"this_property": ["Our DFT code, r²SCAN single point with density of states (10 atoms, 245 k-points, 2,560-point k-mesh for the density of states): 36 s on 16 vCPUs (Intel Xeon)."]}}